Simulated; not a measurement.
{"formula": "VCl2", "space_group": "P-3m1", "property": "magnetic ground state among collinear orders", "method": {"name": "r²SCAN+U+rVV10 (U = 1 eV on V)", "program": "dft", "known_error": "On oxides and halides with a U in our tests, it told rightly whether a magnet has a net moment or is an antiferromagnet in 158 of 184, missed measured ordered moments by 0.3 μB on average, and gave an order to 10 of 11 that really have none. Its competing phases and elements may have used one too. Put on one zero, their energies agreed within 0.13 meV per atom in nine of ten, but about one magnetic run in fifty ended in another state."}, "notes": ["The moments are spins alone, and a site's is that within a sphere whose radius is about 0.4 of its atom's shortest bond.", "In our tests on five chlorides and bromides, the gap in r²SCAN with a U was up to 1.5 eV too narrow."], "caution": "Some of these results are doubtful; see the notes after them.", "values": {"magnetic_order": "antiferromagnetic", "kind_of_order_is_decided_in_this_method": true, "net_moment_μB_per_formula_unit": 0.0, "site_moments_μB": {"V": [2.47, -2.47]}, "list_of_orders": [{"order": "the ground state's order (spins opposed in 2/3 of the V–V pairs at 3.64 Å, all at 5.71 Å and 1/3 at 6.30 Å)", "energy_meV_per_magnetic_atom": -22}, {"order": "spins opposed in 2/3 of the V–V pairs at 3.64 Å, half at 5.71 Å and 1/3 at 6.30 Å", "energy_meV_per_magnetic_atom": -22}, {"order": "spins opposed in 2/3 of the V–V pairs at 3.64 Å, none at 5.71 Å and 1/3 at 6.30 Å", "energy_meV_per_magnetic_atom": -22}, {"order": "spins opposed in 2/3 of the V–V pairs at 3.64 Å, all at 5.71 Å and 2/3 at 6.30 Å", "energy_meV_per_magnetic_atom": -22}, {"order": "parallel spins", "energy_meV_per_magnetic_atom": 0}]}, "structure": {"cell": {"a": 3.585, "c": 5.802}, "sites": [["V", "1a", 0, 0, 0], ["Cl", "2d", "1/3", "2/3", 0.2395]], "relaxed_in": "r²SCAN+U+rVV10 (U = 1 eV on V)", "starting_structure": "a calculated one from the Materials Project"}, "measured": ["The measured magnetic order is antiferromagnetic, in a 120° pattern, by neutron scattering, at low temperature (quoted by McGuire, arXiv:1704.08225, 2017).", "A real order can be non-collinear, or repeat over a longer distance than any of the few arrangements that are calculated."], "ground_state": {"method": "r²SCAN+U+rVV10", "program": "dft", "energy_above_hull_meV_per_atom": 0}, "notes_on_the_results": {"notes": ["By their coarse meshes of k-points, the list's energies can be several meV off.", "Spins are opposed in 2/3 of the V–V pairs at 3.58 Å.", "This is the lowest state found from nine collinear starts. The list's distances and energies, per V, are from rougher runs with fewer k-points, on the structure relaxed from parallel spins. With the two compared states relaxed and with the full k-points, this state lies 33 meV per V below parallel spins. The list leaves out further states, from −22 up.", "By our own fit to the orders' energies, the V–V pairs at 3.64 Å favour opposed spins, yet this order has 1/3 of them parallel. So a non-collinear order, which this search leaves out, is likely to be lower on the undistorted crystal, although this order's distortion can make up for that.", "In its magnetic order, a distortion strains the crystal by up to 0.7% and shifts atoms by up to 0.03 Å, which is averaged out in the structure that is given."]}}